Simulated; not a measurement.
{"formula": "K2RuF5", "space_group": "C2/m", "property": "band gap", "method": {"name": "HSE06, without phonons or spin–orbit coupling", "program": "dft", "known_error": "In our one test on a magnet of a 4d or 5d metal HSE06's gap was about 2 eV wider than the measured one, and in 44 magnetic insulators of 3d metals it missed by 0.7 eV on average."}, "notes": ["Excitations within a partly filled d shell can absorb light far below this gap.", "An atomic sphere holds only a third to three quarters of a 4d or 5d ion's spin.", "Coordinates of k are in the reciprocal axes of the conventional cell.", "The remaining notes are on the crystal's structure and ground state.", "r²SCAN can choose the wrong magnetic order, or give one to a crystal that really has none."], "caution": "The crystal's structure or ground state is in some doubt; see the notes after the results.", "structure": {"cell": {"a": 13.068, "b": 5.816, "c": 7.343, "beta": 117.96}, "sites": [["K", "4i", 0.0317, 0, 0.7532], ["K", "4i", 0.3285, 0, 0.7193], ["Ru", "4i", 0.3125, 0, 0.2219], ["F", "4e", 0.25, 0.25, 0], ["F", "4i", 0.158, 0, 0.2116], ["F", "4i", 0.4498, 0, 0.1758], ["F", "8j", 0.133, 0.2547, 0.5674]], "relaxed_in": "r²SCAN", "starting_structure": "a guess, made by putting other elements into another crystal's structure, and relaxing or resizing it with learned potentials"}, "values": {"band_gap_eV": 2.73, "gap_type": "direct", "valence_top_at": "zone-boundary point k = (1, 0, 0)", "conduction_bottom_at": "zone-boundary point k = (1, 0, 0)", "least_direct_gap_eV": 2.73, "sizes_of_the_largest_moments_within_atomic_spheres_μB": {"Ru": 0.65}}, "ground_state": {"method": "r²SCAN", "program": "dft", "energy_above_hull_meV_per_atom": 48, "band_gap_eV": 0.86, "magnetic_order": "antiferromagnetic"}, "notes_on_the_results": {"notes": ["The remaining notes are on the crystal's structure and ground state.", "The ground state leaves out spin–orbit coupling, which is strong on Ru, and can change or remove the moments, and with them the order and any gap."]}, "run_times": {"this_property": ["HSE06 single point with band energies (16 atoms, 36 k-points, bands at 3 k-points, spin-polarised): 99 s on 16 vCPUs (Intel Xeon)."]}}